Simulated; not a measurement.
{"formula": "Ca3Pd8Pt", "space_group": "R-3m", "property": "plasma frequency and Fermi velocity", "method": {"name": "r²SCAN", "program": "The DFT code and BoltzTraP2 26.3.1", "known_error": "In our tests on 28 metals, its plasma frequencies missed the measured ones by 13% in the median and were mostly too high, most of all in the magnets Fe and FeSn, at 1.7 and 2.6 times the measured."}, "notes": ["BoltzTraP2 interpolated the bands from 1794 irreducible k-points. The sums over the Fermi surface are at 300 K, without spin–orbit coupling. The plasma frequency is Drude's, unscreened. All electrons are taken to have one mean free path λ, which isn't calculated. Correlations that make electrons heavier are left out."], "values": {"plasma_frequency_eV": 3.1, "rms_fermi_velocity_1e5_m_per_s": 3.05, "resistivity_times_mean_free_path_1e-16_ohm_m2": 17.9, "lowest_plasma_frequency_eV": 2.44, "highest_plasma_frequency_eV": 3.38, "resistivity_times_mean_free_path_along_best_axis_1e-16_ohm_m2": 14.8, "resistivity_times_mean_free_path_along_worst_axis_1e-16_ohm_m2": 31.1}, "structure": {"cell": {"a": 5.34, "c": 26.62}, "sites": [["Ca", "3a", 0, 0, 0], ["Ca", "6c", 0, 0, 0.1404], ["Pd", "6c", 0, 0, 0.3326], ["Pd", "18h", 0.1657, 0.8343, 0.2487], ["Pt", "3b", 0, 0, 0.5]], "relaxed_in": "r²SCAN", "starting_structure": "a calculated one from the Open Quantum Materials Database"}, "ground_state": {"method": "r²SCAN", "program": "dft", "energy_above_hull_meV_per_atom": 0, "magnetic_order": "none"}, "notes_on_the_results": {"notes": ["The plasma frequency is 3.38 eV in the ab plane and 2.44 along c, with a root mean square of 3.10. On their own k-mesh, these sums have 0.72 states per eV and atom at the Fermi level.", "The resistivity times λ is 14.8 × 10⁻¹⁶ Ω m² in the ab plane and 31.1 along c, with a harmonic mean of 17.9."]}, "run_times": {"this_property": ["r²SCAN single point with band energies (12 atoms, 242 k-points, bands at 48 k-points): 25 s on 4 vCPUs (AMD EPYC).", "r²SCAN single point with band energies, 10 runs (12 atoms, 242 k-points): from 13 s (bands at 98 k-points) to 59 s (bands at 663 k-points) on 16 vCPUs (AMD EPYC), summing to 5.8 min.", "BoltzTraP2, band interpolation and Boltzmann transport, 5 runs (12 atoms, 8 bands): from 3 s (48 irreducible k-points) to 19 s (1,794 irreducible k-points) on 4 vCPUs (Intel Xeon), summing to 38 s.", "Together these used 97 vCPU-minutes."]}}